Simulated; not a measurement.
{"formula": "ZrP2O7", "space_group": "Pa-3", "property": "electronic permittivity and Born charges", "method": {"name": "HSE06 perturbation theory, with the ions held, on the structure from r²SCAN", "program": "dft", "known_error": "In our tests of HSE06 on 19 crystals without moments, the electronic permittivity was typically 2% from the measured one, and at worst 35% too low."}, "notes": ["The indices and the reflectance, at normal incidence, hold well below the gap and above the vibrations, and the polarisability is by Clausius and Mossotti's relation.", "Tensors have x along a and y in the plane of a and b, and a Born tensor is that of the atom at its site's listed position, with a row for each direction of the field. An element's sites are numbered in the structure's order.", "The remaining notes are on the crystal's structure and ground state.", "A real form can lie above another if it is made at high pressure or temperature. DFT can also misrank two forms, as r²SCAN puts rutile above anatase, and hcp Co above bcc.", "The gap in r²SCAN is typically 20 to 30% too narrow, by our tests."], "caution": "Some of these results are doubtful; see the notes after them.", "structure": {"cell": {"a": 8.469}, "sites": [["Zr", "4a", 0, 0, 0], ["P", "8c", 0.3928, 0.3928, 0.3928], ["O", "4b", 0.5, 0.5, 0.5], ["O", "24d", 0.0572, 0.7241, 0.4217]], "relaxed_in": "r²SCAN", "starting_structure": "a calculated one from the Materials Project"}, "values": {"electronic_permittivity": 2.61, "refractive_index": 1.62, "principal_refractive_indices": [1.616, 1.616, 1.616], "birefringence": 0.0, "reflectance_below_the_gap": 0.055, "electronic_polarisability_Å3_per_formula_unit": 12.7, "electronic_permittivity_tensor": [[2.61, 0, 0], [0, 2.61, 0], [0, 0, 2.61]], "born_charges_e": [{"site": "Zr", "mean": 5.8, "tensor": [[5.8, 0.05, -0.22], [-0.22, 5.8, 0.05], [0.05, -0.22, 5.8]]}, {"site": "P", "mean": 4.46, "tensor": [[4.46, 0.01, -0.21], [-0.21, 4.46, 0.01], [0.01, -0.21, 4.46]]}, {"site": "O1", "mean": -2.07, "tensor": [[-2.07, -1.06, -1.02], [-1.02, -2.07, -1.06], [-1.06, -1.02, -2.07]]}, {"site": "O2", "mean": -2.11, "tensor": [[-1.29, -0.71, 0.16], [-0.77, -3.74, 0.74], [0.17, 0.72, -1.3]]}]}, "ground_state": {"method": "r²SCAN", "program": "dft", "energy_above_hull_meV_per_atom": 18, "magnetic_order": "none"}, "notes_on_the_results": {"notes": ["The structure's stability wasn't tested in HSE06. In r²SCAN a vibration at Γ is imaginary, at 48i cm⁻¹.", "The remaining notes are on the crystal's structure and ground state.", "The crystal lies 18 meV per atom above another structure of this formula, one built by analogy with a form of HfP₂O₇, in space group P2_1/c."]}, "run_times": {"this_property": ["HSE06 single point (40 atoms, 4 k-points): 11 s on 16 vCPUs (AMD EPYC).", "HSE06 DFPT permittivity and Born charges with their ground state (40 atoms, 4 k-points): 3.2 min on 16 vCPUs (AMD EPYC).", "Together these used 54 vCPU-minutes."]}}